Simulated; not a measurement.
{"material": "amorphous Al₇₉P₂₁ oxide", "family": "silicate glasses and oxynitrides", "design": {"base": "Al", "second": "P", "second_percent": 21, "third": null, "third_percent": 0, "fourth": null, "fourth_percent": 0, "nitrogen": 0}, "nominal_atomic_percent": {"Al": 29.15, "O": 63.1, "P": 7.75}, "method": "The learned potential PET-MAD-S 1.6 cooled 6 melts of about 103 atoms (starting temperature 3100 to 3500 K) at 69 to 77 K/ps, with its pressure corrected to DFT's, to 45% of their starting temperature, and then to 300 K in a few ps. r²SCAN+rVV10 then relaxed each glass's atoms and volume at 0 K. Springs kept the hot anions from pairing. So fast a quench leaves more disorder than a real glass has, and the composition may really crystallise or unmix. VASP then calculated the cells in r²SCAN+rVV10 at one k-point, without spin. A cell counts as relaxed if no force is over 0.15 eV/Å. A learned potential proposes how the ions follow a strain or a field, and directions in which it slides are pinned. That can leave one cell's modulus a fifth too high. The moduli are Voigt's averages, an upper bound. Neighbours are counted within 1.32 times the cation's usual distance to its three nearest anions, and their means are over the cations. The mean bond length averages each kind of bond's median. The formation energy is from the elements' crystals and molecules, whose runs had their own cutoff and k-meshes, with no correction. The electrons' responses are plain r²SCAN's. The spectrum is of independent electrons on a finer mesh, with the empty bands raised by HSE06's shift. Tauc's line is fitted where α is 30,000 to 200,000 per cm, and no gap is given where it ends well below the cells' lowest transitions. The index is at 633 nm, from ε∞ in a finite field, with that spectrum's dispersion.", "check_against_measurements": {"summary": "Against measurements on dense films and bulk glasses of oxides and oxynitrides, this method's mean error, and its root-mean-square error in a change, were: density 1% low and 5% (45 cases); Young's modulus 18% low and 21% (29 cases); index 1% high and 3% (34 cases); dielectric constant κ 3% low and 37% (76 cases); Tauc gap 13% low and 23% (31 cases, and 1 with no value). Over amorphous materials of all sorts, they were 1% high and 2% for 50 bond lengths, and 1% high and 13% for 53 coordination numbers. No formation energy or thermal conductivity was compared.", "properties": {"density": {"bar": "met", "least_change_taken_as_resolved": "12%"}, "Young's modulus": {"bar": "missed, with an error in a change of 21% (23% among films), against a bar of 11% and 64% for predicting no change", "least_change_taken_as_resolved": "26%"}, "refractive index": {"bar": "missed, with an error in a change of 4.1% among films, against a bar of 3.5% and 19% for predicting no change", "least_change_taken_as_resolved": "7%"}, "dielectric constant κ": {"bar": "missed, with an error in a change of 37% (45% among films), against a bar of 15% and 90% for predicting no change", "least_change_taken_as_resolved": "45%"}, "Tauc gap": {"bar": "missed, with an error in a change of 23%, against a bar of 9% and 39% for predicting no change", "least_change_taken_as_resolved": "26%"}, "mean bond length": {"bar": "missed, with an error in a change of 2.7% among films, against a bar of 2% and 22% for predicting no change", "least_change_taken_as_resolved": "4%"}, "mean coordination number": {"bar": "missed, with an error in a change of 13% (15% among films), against a bar of 10% and 69% for predicting no change", "least_change_taken_as_resolved": "17%"}}}, "density_g_per_cm3": {"mean": 2.848, "standard_error": 0.026, "cells": 6}, "youngs_modulus_gpa": {"mean": 109.177, "standard_error": 4.197, "cells": 6}, "refractive_index": {"mean": 1.601, "standard_error": 0.005, "cells": 4}, "static_dielectric_constant": {"mean": 6.702, "standard_error": 0.107, "cells": 4}, "tauc_gap_ev": {"mean": 6.172, "standard_error": 0.062, "cells": 4}, "mean_coordination": {"mean": 4.368, "standard_error": 0.049, "cells": 6}, "mean_bond_length_angstrom": {"mean": 1.747, "standard_error": 0.003, "cells": 6}, "formation_energy_ev_per_atom": {"mean": -3.018, "standard_error": 0.007, "cells": 6}, "reuss_lower_bound_on_youngs_modulus_gpa": 97.453, "neighbours": {"Al": {"O": {"number": 4.467, "median_distance_angstrom": 1.799}}, "O": {"Al": {"number": 2.062, "median_distance_angstrom": 1.799}, "P": {"number": 0.492, "median_distance_angstrom": 1.525}}, "P": {"O": {"number": 4.0, "median_distance_angstrom": 1.525}}}, "spectrum": {"note": "Near and below the gap it includes the defect states that so fast a quench leaves.", "photon_energy_ev": [5.2, 5.7, 6.2, 6.7, 7.2, 7.7, 8.2, 8.7, 9.2], "epsilon_2": [0.0, 0.013, 0.028, 0.074, 0.168, 0.295, 0.489, 0.726, 0.919]}, "notes_on_the_results": {"remarks": ["HSE06's highest filled and lowest empty levels at Γ, which may be a defect's, lie 5.48, 5.45, 5.70, 5.50 eV apart in the cells. It puts the six levels on each side of the gap 1.14 eV further apart, on average, than r²SCAN does.", "Tauc's line is fitted to the cells' mean r²SCAN spectrum of independent electrons, raised by that much, where α is 30,000 to 200,000 cm⁻¹. α first reaches 10,000 cm⁻¹ at 6.45 eV and 100,000 cm⁻¹ at 8.10 eV.", "The cells' own indices are 1.588, 1.602, 1.611, 1.602, and those cells' mean density is 2.869 g/cm³."]}, "run_times": ["melt and quench on the learned potential PET-MAD-S 1.6 (with VASP's single points, to correct its pressure), 6 runs (103 atoms): 6,043 to 7,873 s each on 4 vCPUs (AMD EPYC).", "r²SCAN+rVV10 relaxation in VASP, 6 runs (103 atoms): 193 to 383 s each on 16 vCPUs (AMD EPYC, Intel Xeon).", "r²SCAN response to a field in VASP, 4 runs (103 atoms): 509 to 1,897 s each on 16 vCPUs (AMD EPYC).", "r²SCAN response to a field in VASP (again, by damped steps, as the Born charges had missed their sum rule) (103 atoms): 1,474 s on 16 vCPUs (AMD EPYC).", "r²SCAN+rVV10 force constants in VASP, 4 runs (103 atoms): 351 to 609 s each on 16 vCPUs (AMD EPYC, Intel Xeon).", "r²SCAN+rVV10 elastic constants in VASP, 6 runs (103 atoms): 583 to 1,097 s each on 16 vCPUs (AMD EPYC, Intel Xeon).", "HSE06 levels in VASP, 4 runs (103 atoms): 101 to 181 s each on 16 vCPUs (AMD EPYC).", "r²SCAN optical spectrum in VASP, 4 runs (103 atoms): 392 to 612 s each on 16 vCPUs (AMD EPYC)."]}